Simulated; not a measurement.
{"formula": "Ca3AuIn3Si2", "space_group": "P-62m", "property": "Mössbauer parameters", "of": {"nucleus": "197Au"}, "method": {"name": "r²SCAN", "program": "dft", "known_error": "Those of linear gold(I) were 11 to 38% too small, and those of square-planar gold(III) up to 1.9 mm/s off, most of all where the measured one is near zero."}, "notes": ["Spin–orbit coupling is left out, which can move the gradients at and beside Au and In. In our tests it moved some heavy elements' by next to nothing, and Bi's in Bi₂Se₃ by over half.", "The line was fitted to shifts from −1.47 to +2.45 mm/s, so one outside that range may be further off."], "structure": {"cell": {"a": 7.311, "c": 4.481}, "sites": [["Ca", "3f", 0.4177, 0, 0], ["Au", "1a", 0, 0, 0], ["In", "3g", 0.7474, 0, 0.5], ["Si", "2d", "1/3", "2/3", 0.5]], "relaxed_in": "r²SCAN", "starting_structure": "a calculated one from the Alexandria database"}, "values": {"sites": {"Au": {"isomer_shift_mm_per_s": null, "quadrupole_splitting_mm_per_s": 0.11, "Vzz_1e21_V_per_m2": 1.01, "asymmetry": 0, "Vzz_axis": "along c"}}}, "ground_state": {"method": "r²SCAN", "program": "dft", "energy_above_hull_meV_per_atom": 61, "magnetic_order": "none"}, "notes_on_the_results": {"notes": ["The parameters are for atoms at rest. Velocities are for the γ ray of 77.3 keV. The splitting has the sign of eQVzz, for the ground level's tabulated quadrupole moment Q of +547 mb (Stone, IAEA, INDC(NDS)-0833, 2021).", "At Au the isomer shift comes out as +3.54 mm/s.", "At Au, a coarser mesh of k-points changes the quadrupole splitting by 0.01 mm/s.", "By Löwdin's projections in the DFT code, Au's d orbitals hold 9.58 electrons, and dxy + dx²−y² − (dxz + dyz)/2 − dz² is +0.06, with z along the axis of Vzz. These counts move charge from anions to cations, so they compare only between sites with like neighbours, and to about 0.03 electron. A positive imbalance makes Vzz more positive, but uneven p orbitals, which aren't counted, often outweigh it.", "The isomer shift is against a source in Pt, from the density at the nucleus by a straight line that is fitted to the measured shifts of 12 sites. It misses those by nearly a fifth of their range, so the shift isn't given as a value."]}, "run_times": {"this_property": ["r²SCAN single point with electric field gradients (9 atoms, 2,178 k-points): 52 s on 4 vCPUs (Intel Xeon).", "r²SCAN single point with electric field gradients on a coarser k-mesh as a check (9 atoms, 1,134 k-points): 53 s on 4 vCPUs (Intel Xeon).", "r²SCAN single point (9 atoms, 539 k-points): 21 s on 4 vCPUs (AMD EPYC).", "Together these used 8.4 vCPU-minutes."]}}